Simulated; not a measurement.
{"formula": "Ca2Pd4GeSb3", "space_group": "P-4m2", "property": "optical response and colour of a metal", "method": {"name": "r²SCAN", "program": "dft", "known_error": "In our tests on 21 metals, its reflectance near 633 nm missed the measured one by 4 percentage points in the median, but by 19 to 28 in copper, TiN and AuAl₂, and in an earlier test by 38 in VN."}, "notes": ["The spectrum is that of independent particles, without local fields or spin–orbit coupling. The free electrons' damping isn't calculated, but taken as 0.1 eV. The transitions between bands are smeared by 0.1 eV, and their lifetimes, which would smooth peaks and dips, are left out.", "A reflectance is a flat surface's at normal incidence, and the colour is that of its mirror reflection in daylight. They and ε are means over polarisations. The film is free-standing and has that mean ε, and the sunlight is AM1.5G. The sphere is far smaller than the wavelength, and a value for a range is a mean over photon energy. The dip is the lowest clear local minimum from 390 to 750 nm, and its place is only rough.", "The lowest plasmon is taken as the first energy at which ε₁ rises through zero with an ε₂ under 2, or under 5 if that zero is sharp. The strongest peak of energy loss can lie far higher. Over 8 eV ε₁ often grazes zero, so the plasmon can be many eV wide, and another zero could have counted. Its energy hasn't been tested against measurement."], "structure": {"cell": {"a": 4.463, "c": 10.861}, "sites": [["Ca", "2g", 0, 0.5, 0.2464], ["Pd", "1a", 0, 0, 0], ["Pd", "1b", 0.5, 0.5, 0], ["Pd", "2g", 0, 0.5, 0.627], ["Ge", "1c", 0.5, 0.5, 0.5], ["Sb", "1d", 0, 0, 0.5], ["Sb", "2g", 0, 0.5, 0.8653]], "relaxed_in": "r²SCAN", "starting_structure": "a calculated one from the Alexandria database"}, "values": {"unscreened_plasma_energy_of_free_electrons_eV": 4.76, "least_unscreened_plasma_energy_over_polarisations_eV": 4.35, "polarisation_of_plasmon_and_onset": "across c", "lowest_plasmon_eV": 13.55, "interband_onset_eV": null, "reflectance_percent": {"450 nm": 25, "550 nm": 58, "633 nm": 65, "650 nm": 66}, "permittivity_at_633_nm": {"ε1": -8.1, "ε2": 8.6}, "dip_in_reflectance": {"wavelength_nm": 440, "reflectance_percent": 25}, "interband_ε2": {"0.5 eV": 61, "0.75 eV": 41, "1 eV": 30, "1.25 eV": 21, "1.5 eV": 16, "2 eV": 8.0, "3 eV": 6.5, "5 eV": 6.7}, "plasmonic_quality_−ε1/ε2_at_633_nm": 0.94, "colour_CIELAB": {"L*": 79, "a*": -1, "b*": 33, "C*": 33}, "sunlight_absorbed_by_an_opaque_piece_percent": 37, "daylight_through_a_10_nm_film_percent": 52, "width_of_hyperbolic_range_eV": 0.0, "absorption_of_a_small_sphere_in_water_um2_per_um3": {"400 to 700 nm": 31, "700 to 1350 nm": 5.4}, "mean_interband_ε2_from_800_to_2500_nm": 31}, "ground_state": {"method": "r²SCAN", "program": "dft", "energy_above_hull_meV_per_atom": 45, "magnetic_order": "none"}, "notes_on_the_results": {"notes": ["The free electrons' plasma energy is 4.76 eV (4.9 across c and 4.3 along c). The plasmon is given for light polarised across c, where the crystal conducts best. That polarisation's ε₁ first rises through zero at 2.56 eV, but with an ε₂ of 4.5 that is too damped to count as a plasmon. With such a loss a zero counts only if its width is under a fifth of its energy, and this one's width is 0.67 eV. The lowest zero that is sharp, or has little loss, is the plasmon at 13.55 eV.", "Up to 8 eV, the mean ε₂ of the transitions between bands has local peaks of 8.6 at 3.4 eV and 5.7 at 7.4 eV. For light polarised across c, the ε₂ of the transitions between bands is already over 1 at 0.3 eV, the lowest energy that is looked at, so no onset is given. A clear window, in which it stays under 1 just above the plasmon, is looked for only where the plasmon lies under 5 eV.", "At 633 nm, depending on the polarisation, it reflects 62% across c and 69% along c, a contrast of 7 points.", "Between 0.5 and 5 eV, a small sphere of it in water absorbs with its most prominent peak at 2.43 eV, where its cross-section for each volume is 53 μm² per μm³ and ε is −3.7 + 4.3i for the polarisation that absorbs most. The sphere's plasmon needs ε₁ near −3.5 and a small ε₂.", "From 4.94 eV to 5.72 eV, ε₁ is negative for one polarisation and positive for another, and that is the widest of several such stretches. But to count as hyperbolic it has to be larger in size than ε₂ in both, and no such range is 0.05 eV wide. Within that stretch it comes nearest at 5.21 eV, where ε is 0.47 + 6.6i across c and −0.51 + 6.9i along c."]}, "run_times": {"this_property": ["r²SCAN single point with independent-particle optics (10 atoms, 294 k-points, 147-point k-mesh for the optics, 170 bands, k·p interpolation between the k-points): 2.5 min on 4 vCPUs (AMD EPYC)."]}}